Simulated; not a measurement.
{"formula": "NaTlIn2I4", "space_group": "P2/m", "property": "band gap", "method": {"name": "HSE06, without phonons or spin–orbit coupling, but for the values that name the coupling", "program": "dft", "known_error": "In our tests on ten halides of Tl or Pb, HSE06 without spin–orbit coupling missed the measured gap by 0.3 eV on average, either way."}, "notes": ["The change that spin–orbit coupling makes to the gap is from HSE06 made self-consistent with it.", "In our tests on five halides of Tl or Pb, HSE06's gap with the coupling was 0.4 to 1.0 eV narrower than the measured one.", "Coordinates of k are in the reciprocal axes of the conventional cell."], "values": {"band_gap_eV": 1.9, "gap_type": "indirect", "valence_top_at": "Γ", "conduction_bottom_at": "zone-boundary point k = (0.5, 0.5, −0.5)", "least_direct_gap_eV": 1.96, "least_direct_gap_at": "Γ", "band_gap_with_spin_orbit_eV": 1.66, "least_direct_gap_with_spin_orbit_eV": 1.73}, "structure": {"cell": {"a": 8.353, "b": 4.768, "c": 8.373, "beta": 108.96}, "sites": [["Na", "1a", 0, 0, 0], ["Tl", "1f", 0, 0.5, 0.5], ["In", "1e", 0.5, 0.5, 0], ["In", "1g", 0.5, 0, 0.5], ["I", "2m", 0.2431, 0, 0.7613], ["I", "2n", 0.2344, 0.5, 0.2323]], "relaxed_in": "r²SCAN+rVV10", "starting_structure": "a calculated one from the Alexandria database"}, "ground_state": {"method": "r²SCAN+rVV10", "program": "dft", "energy_above_hull_meV_per_atom": 51, "band_gap_eV": 1.59, "band_gap_with_spin_orbit_eV": 1.37, "magnetic_order": "none"}, "run_times": {"this_property": ["HSE06 single point with band energies, 2 runs (8 atoms): 14 s (12 k-points, bands at 1 k-point) and 35 s (45 k-points, bands at 3 k-points) on 16 vCPUs (Intel Xeon).", "HSE06+SOC single point with band energies (8 atoms, 12 k-points, bands at 1 k-point): 61 s on 16 vCPUs (Intel Xeon).", "Together these used 29 vCPU-minutes."]}}